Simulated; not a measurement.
{"formula": "NiAlTeO6", "space_group": "P4_2nm", "property": "relaxed structure and formation energy", "method": {"name": "r²SCAN+U (U = 2.4 eV on Ni)", "program": "dft", "known_error": "On oxides and halides with a U in our tests, it missed measured formation enthalpies by 0.03 eV per atom and volumes by 1% on average. Its competing phases and elements may have used one too. Put on one zero, their energies agreed within 0.13 meV per atom in nine of ten, but about one magnetic run in fifty ended in another state."}, "notes": ["A learned potential took the relaxation's first steps, and DFT finished it. No distortion of lower symmetry was looked for, except any that an order of spins or orbitals brings, so the crystal may be unstable against one.", "The values with spin–orbit coupling rest on a further run, with no atom moved and the spins started along c. All the others leave it out.", "The hull is built from a list of measured and predicted phases of these elements, in the same method. Most of those were relaxed by a learned potential and then loosely by DFT, which in a few left the potential's cell as it was.", "The energies of the metals with a U, and of O₂, F₂ and Cl₂, each have a shift that is fitted to measured formation enthalpies.", "A label such as O1 counts that element's sites, in the structure's order.", "The formation energy is relative to Ni's fitted energy, fcc Al, trigonal Te and O₂'s fitted energy.", "Our list of phases has no other structure of this formula, so none was compared.", "Its gap is called direct or indirect in the zone of the magnetic cell, which is twice as large as the crystal's primitive cell and folds its bands.", "In our tests on oxides, the gap in r²SCAN with a U missed measured ones by 0.5 eV on average, and was about as often too wide as too narrow.", "r²SCAN+U can choose the wrong magnetic order, or give one to a crystal that really has none."], "caution": "Some of these results are doubtful; see the notes after them.", "structure": {"cell": {"a": 4.54, "c": 8.668}, "sites": [["Ni", "2a", 0, 0, 0], ["Al", "2a", 0, 0, 0.3308], ["Te", "2a", 0, 0, 0.6631], ["O", "4c", 0.1888, 0.1888, 0.4963], ["O", "4c", 0.1926, 0.1926, 0.1693], ["O", "4c", 0.194, 0.194, 0.8323]], "relaxed_in": "r²SCAN+U (U = 2.4 eV on Ni)", "before_relaxation": {"source": "a calculated one from the Alexandria database", "space_group": "P4_2nm", "cell": {"a": 4.539, "c": 8.97}, "sites": [["Ni", "2a", 0, 0, 0], ["Al", "2a", 0, 0, 0.3302], ["Te", "2a", 0, 0, 0.6664], ["O", "4c", 0.1917, 0.1917, 0.4969], ["O", "4c", 0.1953, 0.1953, 0.1712], ["O", "4c", 0.1994, 0.1994, 0.8294]]}}, "values": {"formation_energy_eV_per_atom": -1.736, "energy_above_hull_meV_per_atom": 57, "band_gap_eV": 0.58, "gap_is_direct": false, "least_direct_gap_eV": 0.65, "density_g_per_cm3": 5.75, "volume_Å3_per_atom": 9.93, "magnetic_order": "antiferromagnetic", "kind_of_order_is_decided_in_this_method": true, "net_moment_μB_per_formula_unit": 0.0, "formation_energy_with_spin_orbit_eV_per_atom": -1.729, "band_gap_with_spin_orbit_eV": 0.58, "dimensions_of_bonding": 3, "is_polar": true, "nearest_neighbours_Å": {"Al–O": 1.87, "Te–O": 1.89, "Ni–O": 1.91}, "neighbours": {"Ni": "6 O (2 at 1.91, 2 at 1.92 and 2 at 2.00 Å) [NiO₆ octahedron, angles 80 to 99°]", "Al": "6 O (2 at 1.87, 2 at 1.88 and 2 at 1.96 Å) [AlO₆ octahedron, angles 80 to 98°]", "Te": "6 O (2 at 1.89, 2 at 1.92 and 2 at 1.97 Å) [TeO₆ octahedron, angles 80 to 100°]", "O1": "1 Al at 1.88 Å, 1 Te at 1.89 Å and 1 Ni at 2.00 Å", "O2": "1 Al at 1.87 Å, 1 Ni at 1.92 Å and 1 Te at 1.97 Å", "O3": "1 Ni at 1.91 Å, 1 Te at 1.92 Å and 1 Al at 1.96 Å"}, "shortest_distances_of_other_pairs_Å": {"Ni–Al": 2.87}, "lowest_mixture_of_other_formulas": [{"formula": "Al2TeO6", "space_group": "P4_2/mnm", "share_of_atoms": 0.5, "formation_energy_eV_per_atom": -2.479, "structure_is_by_analogy": true}, {"formula": "Ni3TeO6", "space_group": "R3", "share_of_atoms": 0.278, "formation_energy_eV_per_atom": -1.263, "structure_is_from": "the Materials Project"}, {"formula": "NiTeO4", "space_group": "P2_1/c", "share_of_atoms": 0.167, "formation_energy_eV_per_atom": -1.219, "structure_is_from": "the Materials Project"}, {"formula": "O2", "share_of_atoms": 0.056}], "energy_above_that_mixture_meV_per_atom": 57}, "notes_on_the_results": {"notes": ["The relaxed crystal is itself among the listed phases, one from Alexandria.", "Against the structure on which the magnetic orders were first compared, the lowest one's relaxation strains the crystal by up to 1.7%.", "Occupations of the d shells' natural orbitals, out of 1 for each spin, with U = 2.4 eV on Ni: Ni, majority 1.00 × 2, 0.99 × 2, 0.60 and minority 1.00 × 2, 0.99, 0.32, 0.23.", "The electrons with a U may settle in several states, and this is the lowest that a search found in this cell."]}, "run_times": {"relaxation_and_ground_state": ["The learned potential PET-OMat, first guess at the structure, which DFT may not use (18 atoms): 10 s on 4 vCPUs (AMD EPYC).", "r²SCAN+U single point, 6 runs (18 atoms): from 13 s (75 k-points, spin-polarised) to 95 s (486 k-points, spin-polarised) on 4 vCPUs, summing to 3.3 min.", "r²SCAN+U single point, 9 runs (spin-polarised): from 8 s (36 atoms, 16 k-points, light settings) to 54 s (36 atoms, 72 k-points, light settings) on 16 vCPUs, summing to 3.8 min.", "r²SCAN+U search for the lowest filling of the orbitals, 2 runs (spin-polarised, light settings): 21 s (36 atoms, 8 k-points) and 83 s (18 atoms, 18 k-points) on 4 vCPUs (Intel Xeon).", "r²SCAN+U relaxation (18 atoms, 192 k-points, spin-polarised, 6 steps): 61 s on 4 vCPUs (Intel Xeon 6975P-C).", "r²SCAN+U relaxation, 5 runs: from 22 s (18 atoms, 216 k-points, 8 steps) to 1.8 min (18 atoms, 486 k-points, spin-polarised, 6 steps) on 16 vCPUs, summing to 4.2 min.", "r²SCAN+U single point with band energies, 2 runs (36 atoms, spin-polarised): 27 s (45 k-points, bands at 15 k-points) and 2.8 min (108 k-points, bands at 130 k-points) on 16 vCPUs (AMD EPYC).", "r²SCAN+U single point with band energies, 2 runs (36 atoms, 108 k-points, spin-polarised): 5 s (bands at 27 k-points) and 5 s (bands at 61 k-points) on one H100 GPU.", "r²SCAN+U+SOC single point with band energies (36 atoms, 45 k-points, bands at 15 k-points): 3.2 min on 16 vCPUs (AMD EPYC 9R45).", "Together these used 4.3 vCPU-hours and 11 s of an H100."]}}